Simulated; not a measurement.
{"step": "ZnCl* + H* → Zn* + HCl*", "face": "Ni(111)", "about": "Part of a network of reactions for the thermal atomic layer deposition of Ni on itself. The slab was cut from the crystal at rev-vdW-DF2's lattice (a = 3.497 Å), and is 6.1 Å thick, with its lowest 50% of atoms held. It's a magnet in rev-vdW-DF2, with up to 0.7 μB on an atom, and the learned potentials that proposed its structures take no spin. In rev-vdW-DF2's tests of this slab with Cl, CO and an adatom, a finer k-mesh than the energies' moved an energy of adsorption by up to 0.01 eV (0.8%), a wider cell (where the site was the same) by 0.007 eV (0.4%), and more held layers by 0.01 eV (0.6%), where the percentages are of those energies' mean size. r²SCAN+rVV10 makes the clean slab a stronger magnet than rev-vdW-DF2 does (0.81 μB an atom against 0.65), and can stand apart on it: counted from CH₄ and H₂, it puts a C atom 0.48 eV higher, against at most 0.13 on the pure metals without spin.", "method": "Plane-wave PAW DFT in our DFT code. rev-vdW-DF2 made the structures and vibrations, from starts that learned potentials proposed, and r²SCAN+rVV10, optB88-vdW and RPBE are single points on those structures. optB88-vdW is close kin to rev-vdW-DF2, so their agreement shows little, and RPBE has no dispersion, so it binds large fragments too weakly. A star marks what is adsorbed. Each fragment is alone in its cell on a clean face, where a film that grows is crowded and rough. Energies are electronic, with no zero-point energy unless they say so. The slab is Ni64, with its lowest 32 atoms held, in a cell of 0.85 nm² by 25 Å, with a dipole correction. Its k-mesh is 2×2 shifted for structures and 3×3 shifted for energies, which are extrapolated from a Gaussian smearing of 0.2 eV. Each energy had a search for lower electronic states. rev-vdW-DF2's also tested for a magnet, and the other methods have spin only where it found one. Wavenumbers are with the slab held still, so by the reduced mass the stretch of a bond to one of its atoms is too low, by up to about half where that atom is much the lighter. Reactants and products are each at their lowest found, and apart, from runs that aren't among those timed here. Atoms count as bonded within 1.22 times the sum of their covalent radii plus 0.1 Å, and hollows of different stacking aren't told apart.", "search": "The learned potential PET-MAD began 36 scans and 80 guesses with the bonds half made, and refined the lowest. DFT tried 1 of the lowest paths, and a lower one may exist. Moves between sites and conformers are taken to be faster than the step. One calculator jumped between all these structures, which is the likely cause of any warning on its trajectory's energy.", "known_errors": ["Against 15 barriers of small molecules on Ru, Rh, Ir and NiAl, derived from measurements (three are those of functionals that match molecular beams, one of them RPBE), the mean absolute error was 0.41 eV (46% of the mean size) in rev-vdW-DF2, 0.50 (55%) in r²SCAN+rVV10, 0.35 (39%) in optB88-vdW and 0.16 (18%) in RPBE. On average rev-vdW-DF2 put the 7 from the gas 0.56 eV (77%) too low, the 5 splittings on the surface 0.29 eV (31%) too low and the 3 recombinations 0.28 eV (22%) too high. In rev-vdW-DF2, 29 differences between them of over 0.2 eV (0.87 on average) were 58% off, and 86% had the right sign. So rev-vdW-DF2 missed our pass mark (0.2 eV and 25%, with differences under 50% off and 85% right in sign). RPBE met it. Trends between faces are barely tested. No measured case had a halogen, a precursor or a large ligand, or was on Mo or a silicide.", "In all 26 whole reactions that were checked against tabulated enthalpies (of metal halides, carbonyls and RuO₄), all four methods put the way from the gaseous precursor to the film too far uphill, by a mean 1.6 to 1.9 eV a molecule (47% to 57% of the mean size). Their spread doesn't show this error, and how it's shared among the steps is unknown.", "A random 162 steps were searched again on PET-MAD alone, about three times as hard and from another seed. In rev-vdW-DF2 its top was over 0.1 eV lower (about 14% of a typical barrier) in 24, and that much higher in 11. Only 10 of the lower ones were converged saddles that lead to the products, and those were at most 0.5 eV lower.", "As a test of the program alone, VASP made r²SCAN+rVV10 single points on the same structures for 1099 steps of smaller fragments without spin. Its barriers differed from our DFT code's by a mean 0.004 eV (0.6% of their mean size), and by at most 0.03."], "outcome": "In DFT a rough band between a minimum of the reactants and one of the products showed no saddle above both, so the top is the highest minimum on it.", "top_above_the_reactants_eV": {"rev-vdW-DF2": 1.56, "r²SCAN+rVV10": 1.86, "optB88-vdW": 1.53, "RPBE": 1.56, "range": "0.33 eV, 20% of their mean size (0.33 eV without RPBE)"}, "reaction_energy_eV": {"rev-vdW-DF2": 1.46, "r²SCAN+rVV10": 1.71, "optB88-vdW": 1.44, "RPBE": 1.67, "range": "0.27 eV, 17% of their mean size (0.27 eV without RPBE)", "signs": "agree"}, "rates": {"about": "By transition-state theory, at kT/h over the highest in free energy of the top and the two sides, with no tunnelling, diffusion or count of equivalent paths. Where two fragments meet, a constant is per site, and is to be multiplied by both coverages. The adsorbate's atoms vibrate harmonically on a rigid slab, with imaginary modes and those under 50 cm⁻¹ raised to that, which understates the entropy of what is loosely bound.", "°C": [200, 300, 400], "forward": {"rev-vdW-DF2_zero_point_change_to_the_top_eV": 0.0, "rev-vdW-DF2_prefactor_over_the_top_at_300_°C_per_s": "3.4e+14", "log10_rate_constant_per_s": {"rev-vdW-DF2": [-2.2, 0.9, 3.1], "r²SCAN+rVV10": [-5.4, -1.8, 0.8], "optB88-vdW": [-1.9, 1.2, 3.3], "RPBE": [-3.3, -0.1, 2.2], "range": [3.5, 3.0, 2.5], "range_without_RPBE": [3.5, 3.0, 2.5]}}, "backward": {"rev-vdW-DF2_zero_point_change_to_the_top_eV": 0.01, "rev-vdW-DF2_prefactor_over_the_top_at_300_°C_per_s": "1.3e+13", "log10_rate_constant_per_s": {"rev-vdW-DF2": [11.9, 12.2, 12.4], "r²SCAN+rVV10": [11.4, 11.8, 12.1], "optB88-vdW": [12.0, 12.3, 12.5], "RPBE": [13.0, 13.1, 13.1], "range": [1.6, 1.3, 1.0], "range_without_RPBE": [0.6, 0.5, 0.4]}}}, "in_rev-vdW-DF2": {"apart": {"ZnCl*": "Zn to 3 Ni", "H*": "H to 3 Ni", "Zn*": "Zn to 3 Ni", "HCl*": "Cl to 1 Ni"}, "along_the_path": {"before": {"eV_against_the_top_on_the_structures_mesh": -1.35, "parting_Zn1–Cl2_Å": 2.11, "forming_Cl2–H3_Å": 3.75, "bonded": "Zn to 3 Ni; H to 3 Ni"}, "top": {"eV_against_the_top_on_the_structures_mesh": 0.0, "parting_Zn1–Cl2_Å": 3.35, "forming_Cl2–H3_Å": 1.3, "bonded": "Zn to 3 Ni"}, "after": {"eV_against_the_top_on_the_structures_mesh": 0.0, "parting_Zn1–Cl2_Å": 3.35, "forming_Cl2–H3_Å": 1.3, "bonded": "Zn to 3 Ni"}}, "at_the_top": {"bonds_to_the_slab_Å": {"Zn1–Ni(s)": [2.41, 2.42, 2.42]}, "own_bonds_Å": {"Cl2–H3": 1.3}, "bader_charge_e": 0.24, "bader_charges_e": {"Zn1": 0.27, "Cl2": -0.29, "H3": 0.26}, "work_function_eV": {"clean": 5.33, "with_it": 4.26}, "d_band_centre_of_the_bonded_atoms_when_clean_eV": -1.46, "moment_of_the_cell_μB": {"clean": 41.45, "with_it": 41.01}, "largest_move_of_a_slab_atom_Å": 0.03, "wavenumbers_cm-1": "8 11 43 69 72 117 167 171 2790", "structure_Å": "Zn1 0.00 0.00 1.93; Cl2 2.20 -2.00 3.48; H3 2.43 -1.99 4.76; Ni(s) -1.26 0.73 0.01; Ni(s) 0.00 -1.45 0.00; Ni(s) 1.26 0.73 0.00"}}, "notes": ["In RPBE the top lies below the reactants or the products, so the barrier is only the rise to the higher of those."], "run_times": ["a search for a fragment's poses with the learned potential PET-MAD (66 atoms): 125 s on 16 vCPUs (AMD EPYC).", "a search for a step's saddles with the learned potential PET-MAD (67 atoms): 2,779 s on 16 vCPUs (Intel Xeon).", "rev-vdW-DF2 search for a saddle and its ends in our DFT code, with the learned potential PET-MAD choosing the steps (67 atoms): 4,633 s on 16 vCPUs (Intel Xeon).", "rev-vdW-DF2 relaxation of a slab in our DFT code (64 atoms): 78 s on 16 vCPUs (AMD EPYC).", "rev-vdW-DF2 single point on a slab in our DFT code, with a search for lower electronic states, 3 runs (64 to 67 atoms): 123 to 551 s each on 16 vCPUs (AMD EPYC, Intel Xeon).", "r²SCAN+rVV10 single point on a slab in our DFT code, with a search for lower electronic states, 2 runs (64 to 67 atoms): 351 to 859 s each on 16 vCPUs (AMD EPYC).", "optB88-vdW single point on a slab in our DFT code, with a search for lower electronic states, 2 runs (64 to 67 atoms): 269 to 463 s each on 16 vCPUs (AMD EPYC, Intel Xeon).", "RPBE single point on a slab in our DFT code, with a search for lower electronic states, 2 runs (64 to 67 atoms): 125 to 187 s each on 16 vCPUs (AMD EPYC, Intel Xeon).", "rev-vdW-DF2 force constants of an adsorbate by finite differences in our DFT code (67 atoms): 644 s on 16 vCPUs (Intel Xeon)."]}